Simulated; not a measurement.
{"formula": "HfTi4In3", "space_group": "P4/mmm", "property": "a calculation that gave no result", "of": {"calculation": "small strains"}, "method": {"name": "small strains, for the crystal as relaxed in r²SCAN", "program": "The DFT code for the ground state"}, "notes": ["The remaining notes are on the crystal's structure and ground state.", "r²SCAN can give a metal moments that are too large, or that the real one lacks, and can choose the wrong order."], "structure": {"cell": {"a": 4.205, "c": 8.778}, "sites": [["Hf", "1a", 0, 0, 0], ["Ti", "4i", 0, 0.5, 0.2493], ["In", "1b", 0, 0, 0.5], ["In", "1c", 0.5, 0.5, 0], ["In", "1d", 0.5, 0.5, 0.5]], "relaxed_in": "r²SCAN", "starting_structure": "a calculated one from the Alexandria database"}, "ground_state": {"method": "r²SCAN", "program": "dft", "energy_above_hull_meV_per_atom": 25, "magnetic_order": "antiferromagnetic"}, "notes_on_the_results": {"notes": ["A strained cell's electrons did not reach self-consistency."]}, "run_times": {"this_calculation": ["r²SCAN relaxation in a fixed cell for the elastic constants, 6 runs (16 atoms, 10×10×10 k-mesh, spin-polarised): from 91 s (2 steps) to 9.8 min (3 steps) on 16 vCPUs, summing to 36 min.", "r²SCAN relaxation in a fixed cell for the elastic constants, 6 runs (16 atoms, 10×10×10 k-mesh, spin-polarised, 3 steps): 7.0 to 35 min each on 16 vCPUs, summing to 2.3 h.", "r²SCAN relaxation in a fixed cell for the elastic constants, with its SCF unconverged, 4 runs (16 atoms, 10×10×10 k-mesh, spin-polarised): 17 min to 1.7 h each on 16 vCPUs, summing to 3.6 h.", "Together these used 104 vCPU-hours."]}}